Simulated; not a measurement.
{"formula": "Ca3PdAl3", "space_group": "C2/m", "property": "relaxed structure and formation energy", "method": {"name": "r²SCAN", "program": "dft", "known_error": "On alloys and other crystals with few anions or none in our tests, it missed measured formation enthalpies by 0.05 eV per atom and volumes by 1.5% on average. Its competing phases and elements may have used any of our builds. Put on one zero, their energies agreed within 0.13 meV per atom in nine of ten, but about one magnetic run in fifty ended in another state."}, "notes": ["A learned potential took the relaxation's first steps, and DFT finished it. No distortion of lower symmetry was looked for, except any that an order of spins or orbitals brings, so the crystal may be unstable against one.", "The hull is built from a list of measured and predicted phases of these elements, in the same method. Most of those were relaxed by a learned potential and then loosely by DFT, which in a few left the potential's cell as it was.", "In our tests the cohesive energies of 22 transition metals missed by 0.4 eV per atom on average, and a compound carries its elements' errors in proportion.", "The states at the Fermi level are averaged over about 0.1 eV.", "A label such as Ca1 counts that element's sites, in the structure's order.", "The formation energy is relative to fcc Ca, fcc Pd (ferromagnetic in r²SCAN, unlike the real metal; the moments lower that metal by about 10 meV per Pd atom) and fcc Al.", "Our list of phases has no other structure of this formula, so none was compared."], "values": {"formation_energy_eV_per_atom": -0.449, "energy_above_hull_meV_per_atom": 66, "cohesive_energy_eV_per_atom": 3.47, "band_gap_eV": 0.0, "states_at_fermi_level_per_eV_per_atom": 0.54, "unenhanced_sommerfeld_coefficient_mJ_per_K2_per_mol_of_atoms": 1.26, "density_g_per_cm3": 2.92, "volume_Å3_per_atom": 24.97, "magnetic_order": "none", "dimensions_of_bonding": 3, "is_polar": false, "nearest_neighbours_Å": {"Pd–Al": 2.48, "Al–Al": 2.73, "Ca–Pd": 3.14, "Ca–Al": 3.18}, "neighbours": {"Ca1": "7 Al at 3.21 to 3.51 Å, 3 Pd (2 at 3.23 and 1 at 3.28 Å) and 3 Ca (1 at 3.59 and 2 at 3.81 Å)", "Ca2": "7 Al at 3.22 to 3.29 Å and 4 Ca (2 at 3.84 and 2 at 3.87 Å)", "Ca3": "2 Pd at 3.14 Å, 6 Al at 3.18 to 3.38 Å and 4 Ca (2 at 3.81 and 2 at 3.87 Å)", "Pd": "4 Al (2 at 2.48, 1 at 2.58 and 1 at 2.59 Å) and 5 Ca (2 at 3.14, 2 at 3.23 and 1 at 3.28 Å)", "Al1": "3 Pd (2 at 2.48 and 1 at 2.58 Å), 2 Al at 2.97 Å and 6 Ca at 3.30 to 3.51 Å", "Al2": "2 Al at 2.73 Å (115° apart) and 7 Ca at 3.22 to 3.29 Å", "Al3": "1 Pd at 2.59 Å, 1 Al at 2.73 Å (Pd–Al–Al 114°) and 7 Ca at 3.18 to 3.34 Å"}, "lowest_mixture_of_other_formulas": [{"formula": "Ca2PdAl3", "space_group": "P6_3/mmc", "share_of_atoms": 0.756, "formation_energy_eV_per_atom": -0.598, "structure_is_from": "Alexandria"}, {"formula": "Ca8Al3", "space_group": "P-1", "share_of_atoms": 0.185, "formation_energy_eV_per_atom": -0.185, "structure_is_from": "the Materials Project"}, {"formula": "Ca5Pd2", "space_group": "C2/c", "share_of_atoms": 0.059, "formation_energy_eV_per_atom": -0.484, "structure_is_from": "the Materials Project"}], "energy_above_that_mixture_meV_per_atom": 66}, "structure": {"cell": {"a": 11.526, "b": 4.123, "c": 15.475, "beta": 108.1}, "sites": [["Ca", "4i", 0.0089, 0, 0.3864], ["Ca", "4i", 0.1177, 0, 0.9227], ["Ca", "4i", 0.2467, 0, 0.2346], ["Pd", "4i", 0.2775, 0, 0.6193], ["Al", "4i", 0.3146, 0, 0.4631], ["Al", "4i", 0.4031, 0, 0.9224], ["Al", "4i", 0.4638, 0, 0.7655]], "relaxed_in": "r²SCAN", "before_relaxation": {"source": "a calculated one from the Alexandria database", "space_group": "C2/m", "cell": {"a": 11.409, "b": 4.218, "c": 15.406, "beta": 108.22}, "sites": [["Ca", "4i", 0.0088, 0, 0.3852], ["Ca", "4i", 0.1164, 0, 0.923], ["Ca", "4i", 0.2459, 0, 0.2333], ["Pd", "4i", 0.2747, 0, 0.6184], ["Al", "4i", 0.3181, 0, 0.4634], ["Al", "4i", 0.4029, 0, 0.9228], ["Al", "4i", 0.4631, 0, 0.7654]]}}, "notes_on_the_results": {"notes": ["No lower state came from starting with parallel or opposed spins."]}, "run_times": {"relaxation_and_ground_state": ["The learned potential PET-MAD, first guess at the structure, which DFT may not use (14 atoms): 13 s on 4 vCPUs (AMD EPYC).", "r²SCAN single point, 2 runs (14 atoms): 16 s (108 k-points, light settings) and 22 s (36 k-points, spin-polarised) on 4 vCPUs.", "r²SCAN single point, 10 runs: from 6 s (14 atoms, 120 k-points, light settings) to 47 s (28 atoms, 60 k-points, spin-polarised, light settings) on 16 vCPUs (AMD EPYC), summing to 2.8 min.", "r²SCAN relaxation, 2 runs (14 atoms, 5 steps): 13 s (120 k-points) and 25 s (288 k-points) on 16 vCPUs (AMD EPYC).", "r²SCAN single point with band energies (14 atoms, 144 k-points, bands at 232 k-points): 16 s on 16 vCPUs (AMD EPYC).", "Together these used 62 vCPU-minutes."]}}